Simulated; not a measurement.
{"formula": "Ca4In2Sn5", "space_group": "P2/m", "property": "orbital make-up of the electronic states", "method": {"name": "r²SCAN, with Löwdin's projections of the states", "program": "our DFT code", "known_error": "In our tests on 61 crystals, our DFT code and VASP agreed within 0.05 eV on a centre and 1 point on a share nine times in ten, but another choice of orbitals often changes a share by 10 to 60% of itself, and typically moves a centre by 0.1 eV, or by 0.3 for an early metal's d and 0.7 for a metal's p."}, "notes": ["Our DFT code projects the states on free atoms' orbitals, made orthogonal by Löwdin's method, and our own script averages over energy, so counts and shares are approximate.", "A shell's centre is the mean energy of the middle 80% of its filled states, over all its element's atoms, and its marks are the means around their 10% and 90% points. Its count includes its share of the bonds, so a formally empty shell has one too.", "Energies are from the Fermi level, and states are counted down to −17 eV. A shell may have gaps between its marks, so its centre is a mean and needn't be a level. Weight in a distant band can pull a mark far out, and the centre too.", "Densities of states are of both spins, and are converged to about 5%, except beside narrow peaks and in dips. Those at the Fermi level are averaged over about 0.1 eV, so beside a steep edge they take in its tail.", "The rest of the states lies in shells that aren't named, such as most elements' outer s, or in no orbital, as between the atoms. Most metals' empty p shells aren't projected on, so their neighbours' counts and shares take in part of that weight.", "The empty d shell of Ca is projected on for the shares, and not for the counts.", "The d shell of Ca is wide enough to take in part of the neighbours' states, so its weight at the Fermi level can be too high.", "These states are calculated without spin–orbit coupling, which would split In 5p and Sn 5p."], "caution": "The crystal's structure or ground state is in some doubt; see the notes after the results.", "structure": {"cell": {"a": 8.264, "b": 3.449, "c": 10.511, "beta": 86.05}, "sites": [["Ca", "2m", 0.2106, 0, 0.4309], ["Ca", "2m", 0.3208, 0, 0.8963], ["In", "2n", 0.4383, 0.5, 0.6332], ["Sn", "1b", 0, 0.5, 0], ["Sn", "2n", 0.078, 0.5, 0.7004], ["Sn", "2n", 0.3153, 0.5, 0.1669]], "relaxed_in": "r²SCAN", "starting_structure": "a calculated one from the Alexandria database"}, "values": {"filled_shells": {"In 5s": {"electrons_per_atom": 1.3, "centre_eV": -5.71, "lower_mark_eV": -8.5, "upper_mark_eV": -2.0}, "In 5p": {"electrons_per_atom": 2.5, "centre_eV": -2.76, "lower_mark_eV": -7.3, "upper_mark_eV": -0.5}, "Sn 5s": {"electrons_per_atom": 1.6, "centre_eV": -7.07, "lower_mark_eV": -9.1, "upper_mark_eV": -2.7}, "Sn 5p": {"electrons_per_atom": 3.0, "centre_eV": -2.37, "lower_mark_eV": -5.9, "upper_mark_eV": -0.6}}, "states_at_the_fermi_level_per_eV_per_atom": 0.39, "mean_states_per_eV_per_atom_in_ranges_from_the_fermi_level": {"−1.5 to 0 eV": 0.47, "−0.3 to 0 eV": 0.39, "0 to 0.3 eV": 0.36, "0 to 1.5 eV": 0.44}, "shares_at_the_fermi_level_percent": {"Sn 5p": 42, "Ca 3d": 25, "In 5p": 17, "Sn 5s": 9, "In 5s": 3, "the rest": 5}, "states_at_the_fermi_level_per_eV_per_atom_of_its_element": {"Ca 3d": 0.27, "In 5s": 0.059, "In 5p": 0.37, "Sn 5s": 0.074, "Sn 5p": 0.36}}, "ground_state": {"method": "r²SCAN", "program": "our DFT code", "energy_above_hull_meV_per_atom": 99, "magnetic_order": "none"}, "notes_on_the_results": {"notes": ["Within 1.5 eV of the Fermi level the density of states, per eV and atom and averaged over about 0.1 eV, is highest (0.55) at −0.60 eV. Within 1.5 eV of the Fermi level it is lowest (0.35) at +0.15 eV.", "The remaining notes are on the crystal's structure and ground state.", "The crystal's relaxation moved far from the starting structure.", "Started from a learned potential's guess instead, DFT relaxes the crystal into another form, with space group P2/m and 29.69 Å³ per atom, which is 14 meV per atom lower, and which the energy above the hull doesn't count."]}, "run_times": {"this_property": ["Our DFT code, r²SCAN single point with density of states, 2 runs (11 atoms, 200 k-points, 1,064-point k-mesh for the density of states): 56 to 80 s each on 16 vCPUs (Intel Xeon).", "Of these, the runs added for the analysis of the shells (methods run: r²SCAN) used 21 vCPU-minutes.", "Of these, the runs added for the analysis of the Fermi level (methods run: r²SCAN) used 15 vCPU-minutes.", "A calculation may also rest on runs that weren't added for it."]}}